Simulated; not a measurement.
{"formula": "Cs4ZrTe4", "space_group": "P4_2/nmc", "property": "relaxed structure and formation energy", "method": {"name": "r²SCAN+rVV10", "program": "dft"}, "notes": ["A learned potential took the relaxation's first steps, and DFT finished it. No distortion of lower symmetry was looked for, except any that an order of spins or orbitals brings, so the crystal may be unstable against one.", "The values with spin–orbit coupling rest on a further run, with no atom moved. All the others leave it out.", "The hull is built from a list of measured and predicted phases of these elements, in the same method. Most of those were relaxed by a learned potential and then loosely by DFT, which in a few left the potential's cell as it was.", "In our tests the cohesive energies of 22 transition metals missed by 0.4 eV per atom on average, and a compound carries its elements' errors in proportion.", "The formation energy is relative to bcc Cs, ω-Zr (lower in r²SCAN+rVV10 than its usual form) and trigonal Te.", "Our list of phases has no other structure of this formula, so none was compared.", "The gap in r²SCAN+rVV10 is typically 20 to 30% too narrow, by our tests.", "With spin–orbit coupling a gap in r²SCAN+rVV10 is usually too narrow, so it needn't be nearer the real one than the gap without."], "structure": {"origin_choice": 2, "cell": {"a": 10.675, "c": 8.029}, "sites": [["Cs", "8g", 0.25, 0.0292, 0.5884], ["Zr", "2a", 0.75, 0.25, 0.75], ["Te", "8g", 0.25, 0.5364, 0.0599]], "relaxed_in": "r²SCAN+rVV10", "before_relaxation": {"source": "a calculated one from the Alexandria database", "space_group": "P4_2/nmc", "origin_choice": 2, "cell": {"a": 10.804, "c": 8.239}, "sites": [["Cs", "8g", 0.25, 0.0264, 0.592], ["Zr", "2a", 0.75, 0.25, 0.75], ["Te", "8g", 0.25, 0.5381, 0.0621]]}}, "values": {"formation_energy_eV_per_atom": -1.282, "energy_above_hull_meV_per_atom": 0, "cohesive_energy_eV_per_atom": 3.41, "band_gap_eV": 2.54, "gap_is_direct": false, "least_direct_gap_eV": 2.61, "density_g_per_cm3": 4.11, "volume_Å3_per_atom": 50.83, "magnetic_order": "none", "formation_energy_with_spin_orbit_eV_per_atom": -1.278, "band_gap_with_spin_orbit_eV": 2.37, "least_direct_gap_with_spin_orbit_eV": 2.45, "dimensions_of_bonding": 3, "is_polar": false, "nearest_neighbours_Å": {"Zr–Te": 2.74, "Cs–Te": 3.85}, "neighbours": {"Cs": "6 Te at 3.85 to 4.30 Å and 1 Zr at 4.03 Å [CsTe₆ octahedron, uneven bonds, angles 65 to 104°]", "Zr": "4 Te at 2.74 Å [ZrTe₄ tetrahedron]", "Te": "1 Zr at 2.74 Å and 6 Cs at 3.85 to 4.30 Å"}, "lowest_mixture_of_other_formulas": [{"formula": "Cs2ZrTe3", "space_group": "P2_1/c", "share_of_atoms": 0.667, "formation_energy_eV_per_atom": -1.27, "structure_is_by_analogy": true}, {"formula": "Cs2Te", "space_group": "Pnma", "share_of_atoms": 0.333, "formation_energy_eV_per_atom": -1.257, "structure_is_from": "the Materials Project"}], "energy_above_that_mixture_meV_per_atom": -16}, "notes_on_the_results": {"notes": ["The relaxed crystal is itself among the listed phases, one from Alexandria.", "No moments survive from a start with parallel spins.", "The band gap is indirect, from Γ to R. The least direct gap lies at M."], "on_the_method": {"known_error": "On compounds with a large volume per atom in our tests, it missed measured formation enthalpies by 0.06 eV per atom and volumes by 1.7% on average. Its competing phases and elements may have used any of our builds. Put on one zero, their energies agreed within 0.13 meV per atom in nine of ten, but about one magnetic run in fifty ended in another state."}}, "run_times": {"relaxation_and_ground_state": ["The learned potential PET-MAD, first guess at the structure, which DFT may not use (18 atoms): 14 s on 4 vCPUs (AMD EPYC).", "r²SCAN+rVV10 single point, 2 runs (18 atoms): 16 s (8 k-points) and 19 s (3×3×3 k-mesh, spin-polarised) on 4 vCPUs.", "r²SCAN+rVV10 relaxation (18 atoms, 3×3×3 k-mesh, 6 steps): 56 s on 4 vCPUs (Intel Xeon).", "r²SCAN+rVV10 relaxation (18 atoms, 54 k-points, 2 steps): 14 s on 16 vCPUs (Intel Xeon).", "r²SCAN+rVV10 single point with band energies, 4 runs (18 atoms, 3×3×3 k-mesh): from 20 s (bands at 14 k-points) to 62 s (bands at 23 k-points) on 4 vCPUs, summing to 2.6 min.", "r²SCAN+rVV10+SOC single point with band energies, 2 runs (18 atoms, 8 k-points): 33 s (bands at 12 k-points) and 36 s (with a search for the band edges over many further k-points) on 16 vCPUs (Intel Xeon).", "Together these used 40 vCPU-minutes."]}}